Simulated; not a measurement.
{"material": "amorphous SiO₂/largely crystalline HfO₂ with an oxide layer of 50% Gd and 50% Ti", "family": "dipole layers between amorphous silica and largely crystalline hafnia", "design": {"dopant": "Gd", "codopant": "Ti", "share": 50}, "added_cations_1e14_per_cm2": {"Gd": 3.63, "Ti": 3.63}, "method": "Learned potentials made this structure. NEP89 quenched the two films, and PET-MAD relaxed them, and then, with every mass set to 25 u, melted the middle of the stack at 5000 K, held it at 3200 K for 4.5 ps, cooled it to 1400 K in 9 ps and then to 100 K, and relaxed it. r²SCAN in VASP at 420 eV (PAW, Γ point, dipole correction) then relaxed it for up to 12 steps, towards 0.12 eV/Å. Atoms tagged 0 stayed where the potentials put them, and those tagged 2 moved as one body. A threshold shift is the vacuum step of a blank, which is the same stack with a layer of HfO₂, less this stack's. The learned potential is poor for open 4f shells, so it melted Y in place of Gd, and only the DFT relaxation tells the two apart. There Gd is trivalent, with its 4f electrons held in the core, so their levels are left out of the gap. Our DFT code has no PAW file of Eu, Gd or Yb with 4f in the core, so VASP calculated these cells. The undoped ones are our DFT code's.", "check_against_measurements": "This method missed its check: for six elements, differences between mean shifts were 0.32 V off, where 0.25 was allowed and predicting no change gives 0.44. That supports a large change's direction, and not its size. The other quantities are unchecked. Measured with Gd alone, in other stacks: about −0.35 V from a cap of unknown dose, though +0.11 V without the gate's silicon overlayer (Caraveo-Frescas et al., Applied Physics Letters, 2012). Measured with Ti alone, in other stacks: about +0.25 V for 1 nm of its oxide (Maeng et al., Applied Physics Letters 96, 082905, 2010).", "limits": "There is no silicon channel, gate metal or fixed charge, and the layer was put at the interface by hand. The potentials have no explicit long-range electrostatics. PET-MAD's energies favour large dipoles more than r²SCAN's do, so it probably exaggerates differences between layers. The slab's free faces can set its gap. The melt's height is fixed by an assumed volume for each oxide, which the added thickness mostly repeats.", "note": "This is one small glass. Its step scatters from glass to glass by 0.6 to 1.2 V, depending on the layer, so only the mean of many is a prediction. A state's shares are of its weight inside VASP's PAW spheres, and another division would give other shares.", "zero_of_the_shifts": "The blank only adds HfO₂ to HfO₂, which should shift nothing, yet its vacuum step lies 0.26 ± 0.05 V from that of the stack with no layer, for an unknown cause. So the zero of these shifts is unsure by about that much, and those from the blank were mostly more negative than the measured ones.", "threshold_shift_of_all_cells_V": {"mean": -0.309, "standard_error": 0.072, "cells": 126, "mean_from_the_stack_with_no_layer": -0.04}, "r2SCAN": {"vacuum_step_hafnia_less_silica_eV": -1.381, "slab_gap_eV": 2.74, "highest_filled_state_shares": {"Si": 0.0, "O": 0.92, "Hf": 0.08, "Gd": 0.0, "Ti": 0.0}, "lowest_empty_state_shares": {"Si": 0.0, "O": 0.08, "Hf": 0.05, "Gd": 0.0, "Ti": 0.86}, "threshold_shift_V": 0.22, "largest_force_left_eV_per_angstrom": 0.118, "dopants": {"Gd": {"effective_coordination_number": 5.83, "oxygen_bond_angstrom": 2.289, "share_of_its_oxygens_on_Si": 0.33, "share_of_its_oxygens_on_Hf": 0.62}, "Ti": {"effective_coordination_number": 4.46, "oxygen_bond_angstrom": 1.878, "share_of_its_oxygens_on_Si": 0.25, "share_of_its_oxygens_on_Hf": 0.5}}, "Si_O_Si_bridges": 41, "oxygens_on_one_Si": 14, "O_O_bonds": 0}, "structure_from_the_learned_potentials": {"cell_angstrom": [10.5, 10.5, 29.0], "elements": "Si Si O O Si O Si O Si Si O O O O O O Si O O Si O O Si O O O O O Si O O O O Si O O Si Si O O Si O Si Si O O Si Si O O O O O O Si O O O O O O O Si O O Si O Si Si O O Si O O O O O O Hf O Hf O O O Hf O O O O O O O Hf O O Hf O O O Hf O Hf Hf Hf Hf O Hf O Hf Hf O Hf O O O O O Hf O O Hf Hf O O Hf Hf O O O O O O O O O Hf Hf O O O Hf O Hf Hf O O Gd Gd O Ti O O Ti O O Ti O O Ti O O Gd O O O Gd", "tags": "0101000011100001110111100100111111100110000111000101011000111001111011102221111221112111112212221111212212212112212121122121211112111222112111121111111111111111111111", "positions_angstrom": [[4.026, 0.804, 5.981], [8.812, 4.638, 10.109], [7.85, 9.579, 5.135], [8.164, 5.979, 9.502], [6.425, 9.243, 5.893], [7.815, 1.216, 8.349], [9.622, 6.257, 5.81], [5.628, 2.714, 8.628], [5.0, 8.267, 10.299], [3.133, 3.979, 11.702], [1.672, 8.024, 11.095], [0.784, 2.546, 5.29], [5.471, 4.987, 5.341], [0.204, 5.222, 5.11], [9.85, 6.064, 7.429], [6.254, 7.738, 9.438], [6.987, 2.188, 9.338], [1.842, 9.485, 8.863], [6.724, 6.075, 7.402], [6.685, 6.279, 8.968], [10.336, 4.526, 9.588], [3.826, 3.646, 10.249], [10.277, 3.189, 15.716], [9.876, 7.841, 5.463], [8.093, 5.905, 5.301], [5.216, 9.868, 10.549], [2.8, 4.302, 5.229], [1.184, 4.244, 7.303], [7.899, 5.996, 12.479], [3.749, 3.468, 13.127], [1.42, 6.589, 8.838], [2.024, 1.515, 9.613], [6.628, 1.534, 10.768], [4.724, 4.023, 8.958], [5.623, 5.223, 9.561], [3.598, 0.368, 7.514], [8.024, 10.09, 8.258], [2.065, 7.993, 9.518], [5.129, 7.631, 11.773], [4.524, 2.376, 5.825], [1.084, 0.961, 5.593], [5.212, 10.276, 5.508], [9.383, 9.387, 5.705], [8.514, 8.882, 11.268], [0.224, 1.9, 14.784], [1.655, 3.381, 11.482], [1.238, 4.073, 5.691], [2.177, 0.593, 8.303], [4.113, 4.438, 7.482], [6.823, 6.853, 15.826], [6.049, 7.687, 5.494], [3.699, 7.823, 9.476], [2.629, 0.649, 5.112], [8.386, 9.384, 9.712], [10.025, 5.983, 14.89], [6.734, 9.429, 7.495], [9.28, 9.691, 7.31], [1.032, 0.646, 7.181], [7.996, 3.388, 9.582], [3.166, 5.602, 11.887], [9.902, 9.095, 12.057], [10.432, 10.447, 5.012], [4.257, 4.004, 5.924], [8.03, 7.395, 11.698], [8.664, 4.789, 11.702], [1.42, 1.797, 11.147], [1.477, 8.376, 17.694], [0.467, 5.274, 8.323], [6.124, 0.233, 11.577], [6.398, 5.638, 12.955], [10.37, 1.468, 11.335], [6.55, 6.152, 5.808], [5.46, 9.874, 23.176], [7.926, 8.454, 21.834], [2.911, 9.997, 23.29], [7.862, 1.438, 14.069], [2.28, 1.054, 12.35], [0.164, 1.426, 21.247], [1.407, 8.31, 13.02], [10.434, 10.025, 23.333], [9.762, 1.451, 22.98], [9.409, 3.332, 19.312], [0.122, 8.191, 21.239], [4.066, 3.229, 19.344], [9.529, 4.788, 22.847], [3.35, 7.806, 13.696], [3.919, 1.392, 17.624], [9.46, 6.336, 19.002], [6.39, 8.368, 17.626], [0.439, 3.247, 17.223], [3.022, 6.655, 23.217], [7.95, 4.602, 21.663], [2.739, 3.051, 17.639], [0.526, 3.114, 23.126], [8.395, 6.48, 23.308], [6.682, 10.059, 21.607], [6.586, 3.102, 19.568], [8.654, 3.321, 16.026], [5.372, 5.082, 21.179], [2.879, 10.105, 17.416], [5.49, 1.398, 21.371], [5.138, 8.236, 19.114], [4.165, 8.337, 22.728], [1.855, 3.11, 21.601], [0.182, 1.509, 19.026], [2.678, 8.364, 21.314], [1.567, 10.06, 21.683], [6.709, 6.628, 19.558], [4.217, 1.151, 22.981], [2.137, 1.078, 14.348], [1.43, 6.657, 19.544], [9.587, 8.13, 22.885], [0.335, 6.54, 23.189], [5.407, 8.35, 21.121], [2.756, 4.902, 21.373], [6.325, 10.092, 15.499], [5.743, 1.841, 23.988], [5.417, 4.746, 19.099], [8.972, 8.627, 17.958], [8.613, 3.06, 23.689], [6.891, 6.429, 21.79], [0.257, 4.802, 19.0], [8.001, 0.97, 22.259], [7.02, 4.826, 17.617], [4.285, 5.038, 22.882], [7.859, 6.832, 17.665], [2.69, 2.737, 15.53], [1.522, 3.084, 19.505], [3.268, 10.334, 15.456], [3.442, 3.115, 23.051], [0.744, 10.08, 19.707], [0.25, 4.875, 21.159], [3.848, 8.088, 17.188], [5.514, 6.867, 23.164], [2.695, 1.246, 21.459], [1.649, 6.564, 21.619], [7.925, 2.954, 18.004], [6.599, 10.258, 19.585], [5.974, 4.393, 23.668], [4.284, 4.243, 16.965], [5.226, 1.471, 19.182], [8.675, 5.903, 13.93], [0.038, 8.231, 19.074], [6.803, 2.908, 22.749], [4.076, 6.45, 19.082], [0.214, 4.511, 14.87], [7.526, 10.206, 17.433], [5.161, 8.202, 15.479], [9.044, 1.145, 18.018], [4.379, 6.434, 12.904], [5.696, 2.951, 14.985], [4.034, 9.943, 19.133], [6.239, 1.156, 14.51], [0.509, 7.023, 14.183], [0.918, 9.982, 14.011], [4.11, 3.861, 15.008], [5.385, 0.637, 12.955], [9.406, 6.235, 16.35], [2.587, 6.794, 18.002], [7.507, 9.947, 12.053], [6.488, 1.605, 17.555], [9.61, 0.571, 13.083], [1.883, 5.199, 17.592], [4.577, 5.65, 14.692], [1.466, 0.99, 17.593], [7.002, 4.863, 15.157]]}, "structure_after_r2SCAN": {"cell_angstrom": [10.5, 10.5, 29.0], "elements": "Si Si O O Si O Si O Si Si O O O O O O Si O O Si O O Si O O O O O Si O O O O Si O O Si Si O O Si O Si Si O O Si Si O O O O O O Si O O O O O O O Si O O Si O Si Si O O Si O O O O O O Hf O Hf O O O Hf O O O O O O O Hf O O Hf O O O Hf O Hf Hf Hf Hf O Hf O Hf Hf O Hf O O O O O Hf O O Hf Hf O O Hf Hf O O O O O O O O O Hf Hf O O O Hf O Hf Hf O O Gd Gd O Ti O O Ti O O Ti O O Ti O O Gd O O O Gd", "tags": "0101000011100001110111100100111111100110000111000101011000111001111011102221111221112111112212221111212212212112212121122121211112111222112111121111111111111111111111", "positions_angstrom": [[4.026, 0.804, 5.981], [8.783, 4.681, 10.076], [7.85, 9.579, 5.135], [8.142, 6.034, 9.486], [6.425, 9.243, 5.893], [7.815, 1.216, 8.349], [9.622, 6.257, 5.81], [5.628, 2.714, 8.628], [4.906, 8.309, 10.286], [2.93, 4.304, 11.428], [1.422, 8.126, 11.022], [0.784, 2.546, 5.29], [5.471, 4.987, 5.341], [0.204, 5.222, 5.11], [9.85, 6.064, 7.429], [6.162, 7.743, 9.446], [7.003, 2.215, 9.306], [1.817, 9.517, 8.851], [6.724, 6.075, 7.402], [6.652, 6.306, 8.962], [10.306, 4.554, 9.582], [3.737, 3.697, 10.152], [9.948, 3.343, 15.514], [9.876, 7.841, 5.463], [8.093, 5.905, 5.301], [5.124, 9.925, 10.426], [2.8, 4.302, 5.229], [1.184, 4.244, 7.303], [7.727, 6.01, 12.379], [3.576, 4.208, 12.937], [1.395, 6.596, 8.818], [2.01, 1.559, 9.586], [6.658, 1.567, 10.74], [4.73, 4.029, 8.932], [5.628, 5.214, 9.562], [3.598, 0.368, 7.514], [8.024, 10.09, 8.258], [1.975, 8.016, 9.501], [4.99, 7.753, 11.809], [4.524, 2.376, 5.825], [1.084, 0.961, 5.593], [5.212, 10.276, 5.508], [9.383, 9.387, 5.705], [8.332, 8.897, 11.254], [-0.114, 2.029, 14.635], [1.514, 3.568, 11.316], [1.238, 4.073, 5.691], [2.177, 0.593, 8.303], [4.113, 4.438, 7.482], [6.712, 7.123, 15.596], [6.049, 7.687, 5.494], [3.604, 7.852, 9.494], [2.629, 0.649, 5.112], [8.314, 9.405, 9.712], [9.783, 6.108, 14.822], [6.734, 9.429, 7.495], [9.28, 9.691, 7.31], [1.032, 0.646, 7.181], [7.991, 3.434, 9.513], [2.955, 5.924, 11.374], [9.69, 9.149, 12.071], [10.432, 10.447, 5.012], [4.257, 4.004, 5.924], [7.86, 7.413, 11.624], [8.59, 4.824, 11.67], [1.357, 1.954, 11.062], [1.139, 8.632, 17.409], [0.467, 5.274, 8.323], [5.982, 0.302, 11.475], [6.221, 5.604, 12.767], [10.317, 1.561, 11.233], [6.55, 6.152, 5.808], [5.073, 10.142, 22.863], [7.539, 8.723, 21.52], [2.523, 10.266, 22.976], [7.543, 1.662, 13.892], [2.223, 1.367, 12.346], [-0.219, 1.693, 20.935], [1.103, 8.43, 12.924], [10.046, 10.293, 23.019], [9.375, 1.719, 22.666], [9.055, 3.626, 19.012], [-0.254, 8.47, 20.938], [3.694, 3.464, 19.092], [9.142, 5.056, 22.533], [3.004, 7.813, 13.509], [3.542, 1.638, 17.387], [9.092, 6.649, 18.871], [6.05, 8.568, 17.377], [0.13, 3.423, 17.007], [2.634, 6.923, 22.904], [7.563, 4.871, 21.349], [2.377, 3.28, 17.415], [0.138, 3.382, 22.812], [8.008, 6.749, 22.994], [6.294, 10.327, 21.293], [6.208, 3.323, 19.308], [8.337, 3.503, 15.832], [4.995, 5.331, 20.882], [2.545, 10.317, 17.2], [5.102, 1.667, 21.057], [4.777, 8.446, 18.831], [3.778, 8.605, 22.414], [1.468, 3.378, 21.287], [-0.154, 1.783, 18.724], [2.291, 8.632, 21.0], [1.179, 10.329, 21.37], [6.33, 6.886, 19.297], [3.83, 1.419, 22.667], [1.832, 1.255, 14.262], [1.065, 6.916, 19.232], [9.2, 8.398, 22.571], [-0.052, 6.808, 22.875], [5.02, 8.624, 20.821], [2.368, 5.17, 21.059], [6.02, 10.266, 15.226], [5.355, 2.109, 23.675], [5.034, 4.962, 18.835], [8.67, 8.836, 17.635], [8.225, 3.328, 23.375], [6.504, 6.697, 21.476], [-0.147, 5.096, 18.677], [7.614, 1.239, 21.945], [6.668, 5.061, 17.404], [3.897, 5.306, 22.568], [7.541, 7.062, 17.476], [2.385, 3.016, 15.282], [1.152, 3.367, 19.215], [3.027, 10.538, 15.277], [3.054, 3.383, 22.737], [0.419, 10.344, 19.401], [-0.126, 5.147, 20.851], [3.522, 8.332, 16.953], [5.126, 7.135, 22.85], [2.308, 1.514, 21.145], [1.261, 6.833, 21.306], [7.55, 3.183, 17.783], [6.245, 10.522, 19.283], [5.586, 4.662, 23.354], [3.963, 4.497, 16.792], [4.872, 1.7, 18.893], [8.452, 6.046, 13.851], [-0.298, 8.499, 18.791], [6.415, 3.176, 22.435], [3.717, 6.667, 18.802], [-0.042, 4.638, 14.672], [7.202, 10.425, 17.127], [4.878, 8.33, 15.201], [8.678, 1.402, 17.821], [4.088, 6.448, 12.734], [5.308, 3.155, 14.778], [3.709, 10.178, 18.865], [5.904, 1.367, 14.321], [0.247, 7.215, 14.202], [0.698, 10.163, 13.834], [3.809, 4.17, 14.887], [5.132, 0.788, 12.751], [9.203, 6.244, 16.332], [2.236, 7.034, 17.709], [7.298, 9.949, 12.022], [6.118, 1.853, 17.263], [9.332, 0.745, 12.931], [1.533, 5.431, 17.292], [4.442, 5.966, 14.643], [1.123, 1.205, 17.288], [6.708, 5.051, 14.992]]}, "run_times": ["melt and quench of 2 cells with the learned potential PET-MAD, 64 runs (166 atoms): 3,699 to 5,642 s each on 4 vCPUs (AMD EPYC).", "r²SCAN relaxation in VASP, 128 runs (166 atoms): 1,316 to 18,866 s each on 16 vCPUs (AMD EPYC, Intel Xeon).", "HSE06 single point in VASP, 4 runs (166 atoms): 1,279 to 2,992 s each on 16 vCPUs (AMD EPYC, Intel Xeon)."]}